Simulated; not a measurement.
{"formula": "TiCrPt6", "space_group": "P4/mmm", "property": "magnetic ground state among collinear orders", "method": {"name": "r²SCAN", "program": "dft", "known_error": "On metals of V to Ni other than oxides and halides in our tests, it told rightly whether a magnet has a net moment or is an antiferromagnet in 82 of 96, made strong magnets' net moments 14% too large on average, and gave moments to 13 of 22 that have no magnetic order. Its competing phases and elements may have used any of our builds. Put on one zero, their energies agreed within 0.13 meV per atom in nine of ten, but about one magnetic run in fifty ended in another state."}, "notes": ["The moments are spins alone, and a site's is that within a sphere whose radius is about 0.4 of its atom's shortest bond.", "A label such as Pt1 counts that element's sites, in the structure's order.", "The values with spin–orbit coupling rest on a further run, with no atom moved and the spins started along c. All the others leave it out.", "The polarisation is averaged over about 0.1 eV.", "Moments that are too large can reverse the polarisation's sign, as they do in iron.", "In our tests r²SCAN made most magnetic metals' net moments too large, a few by over half. A weak moment can be several times too large, and even a large one may not be real."], "caution": "Some of these results are doubtful; see the notes after them.", "structure": {"cell": {"a": 3.91, "c": 7.829}, "sites": [["Ti", "1a", 0, 0, 0], ["Cr", "1b", 0, 0, 0.5], ["Pt", "1c", 0.5, 0.5, 0], ["Pt", "1d", 0.5, 0.5, 0.5], ["Pt", "4i", 0, 0.5, 0.2461]], "relaxed_in": "r²SCAN", "starting_structure": "a calculated one from the Alexandria database"}, "values": {"magnetic_order": "ferromagnetic", "kind_of_order_is_decided_in_this_method": false, "net_moment_μB_per_formula_unit": 3.27, "magnetisation_T": 0.32, "site_moments_μB": {"Ti": 0.08, "Cr": 3.33, "Pt1": -0.05, "Pt2": -0.06, "Pt3": -0.04}, "spin_polarisation_at_fermi_level_percent": 36, "with_spin_orbit": {"sizes_of_spin_moments_μB": {"Cr": 3.32}, "net_spin_moment_μB_per_formula_unit": 3.2}, "without_it_on_the_same_k_points": {"sizes_of_spin_moments_μB": {"Cr": 3.33}, "net_spin_moment_μB_per_formula_unit": 3.13}, "list_of_orders": [{"order": "parallel spins", "energy_meV_per_magnetic_atom": 0}, {"order": "spins opposed in none of the Cr–Cr pairs at 3.91 Å and all at 7.83 Å", "energy_meV_per_magnetic_atom": 2.7}, {"order": "spins opposed in all of the Cr–Cr pairs at 3.91 Å and all at 7.83 Å", "energy_meV_per_magnetic_atom": 42}, {"order": "spins opposed in all of the Cr–Cr pairs at 3.91 Å and half at 7.83 Å", "energy_meV_per_magnetic_atom": 52}]}, "ground_state": {"method": "r²SCAN", "program": "dft", "energy_above_hull_meV_per_atom": 0}, "notes_on_the_results": {"notes": ["By their coarse meshes of k-points, the list's energies can be several meV off.", "The magnetic order is undecided, since the lowest states are too close to rank with confidence. One of them has opposed spins and no net moment, and the values are for another.", "This is the lowest state found from seven collinear starts. The list's distances and energies, per Cr, are from rougher runs with fewer k-points, on the structure relaxed from parallel spins. With the full k-points, and relaxed only where that promised a gain, the best other state lies 1.6 meV per Cr higher. The list leaves out further states, from +58 up."]}}